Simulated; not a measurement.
{"series": "XPS lines: Impurities in place of O at interface 2, in a stack of orthorhombic Hf₀.₅Zr₀.₅O₂ between TiN(111) electrodes, by the element", "what_changes": "the element. The atom with the hole differs too, as each member says", "about": "These values are gathered from the members' own records, and the series may have further members that aren't given here. A pair of members is compared in the methods that have both. The methods disagree on it if two put it in opposite orders, each by more than any stated margin, and it's otherwise too close to tell if one is within that margin. Signs are counted likewise. A percentage is null where the mean size is within the margin. Agreement between methods doesn't show that they're right.", "quantities": [{"quantity": "the change that the defect makes in an atom's Hf 4f binding energy, in eV", "methods_and_checks": ["XPS binding energies by ΔSCF in VASP 6.6.1, with plane waves to 420 eV and PAW potentials, in the meta-GGA r²SCAN, the meta-GGA LAK and the GGA PBEsol, each self-consistent. A binding energy is the total energy with one core electron taken from one atom, less the ground state's, with the atoms held. The valence electrons relax about the hole. The hole is spherical and has no spin, and the other core electrons are frozen, so there are no multiplets, spin–orbit splittings, satellites or widths. The structures were relaxed beforehand in our DFT code's r²SCAN. The runs have the one k-point (¼, ¼, 0), 0.2 eV of Gaussian smearing and no spin. The electron goes to the Fermi level, so the cell stays neutral. The hole's periodic images are removed by this study's own model of a Gaussian charge between grounded plates, with the oxide's calculated optical permittivity. The metal's electrons screen the hole, partly on its own atom, whose gain is counted in the bands within about 1 eV of the Fermi level. Holes are made only in the metal and within about 5.5 Å of it, since in so small a cell a further one and its images can pull the oxide's conduction band down to the Fermi level. The defect has the lowest form that a search found near its site, from starts that were built by rule or proposed by learned potentials. It's named as it was built, and its bonds show what it became. Only a few of the added and near atoms have a hole. Most near ones were picked for a bond to an added atom or for the largest change of their potential in our DFT code, so they aren't typical. The Fermi level sets its charge. Its own images are removed by that model too, with the static permittivity and a charge that is fitted to the far atoms' levels. Each binding energy is calculated as a difference from the same line in a gas. A shift uses no measured value. Against measurements, this study's HSE06 values (r²SCAN's at metals) were off on average by 0.32 eV (28.4%) in 55 shifts of atoms at interfaces or defects (with the right sign in 50 of the 51 of 0.3 eV or more), 0.33 eV (12.1%) in 16 shifts between layers (with the right sign in 16 of the 16 of 0.3 eV or more) and 0.42 eV (42% of a typical shift of 1 eV) in 38 lines counted from another element's or from a metal's Fermi level. Our marks are 25% with nine right signs in ten for each of the first two groups, and 0.5 eV for the third. By those, the first misses. Without GeO₂'s values, whose miss led us to change Ge's PAW file, the first group was 0.29 eV (26.6%) off, and the first misses. 49 more measured values have no calculated one. A measured peak's assignment to a bonding is itself often inferred, and some were measured on another shell, as Ga's and Ge's 3d. As a test of the frozen core, HSE06's shifts between gas molecules were set against all-electron ΔSCF in PySCF: Hf 4f was, on average over 3 shifts, 0.29 eV (21%) too large. Each value is one atom's, in one small model, and atoms of one bonding differ by a few tenths of an eV in a glass. The core is frozen but for the hole."], "members": [{"member": "F in place of O (built at O355), 1.4 Å outside the electrode's outer plane at interface 2: Hf339, 3.8 Å from the defect's centre, with bonds to five O and one Ti", "note": "With the defect, F357 lies 2.9 Å from the site of O355, on which it was put. In r²SCAN, LAK and PBEsol the hole on Hf339 with the defect takes much of an electron from the metal, so its line is a well-screened state's, up to about 1 eV under the poorly screened one. In r²SCAN, LAK and PBEsol the hole on Hf339 in the clean stack takes much of an electron from the metal, so its line is a well-screened state's, up to about 1 eV under the poorly screened one.", "r²SCAN": -0.26, "LAK": -0.26, "PBEsol": -0.22}, {"member": "N in place of O (built at O355), 1.4 Å outside the electrode's outer plane at interface 2: Hf339, bonded to the added N, with bonds to five O and one N", "note": "In r²SCAN, LAK and PBEsol the hole on Hf339 with the defect takes much of an electron from the metal, so its line is a well-screened state's, up to about 1 eV under the poorly screened one. In r²SCAN, LAK and PBEsol the hole on Hf339 in the clean stack takes much of an electron from the metal, so its line is a well-screened state's, up to about 1 eV under the poorly screened one.", "r²SCAN": -0.19, "LAK": -0.18, "PBEsol": -0.19}], "agreement": {"margin": 0.1, "all methods": {"on_each_member's_sign": {"agree": 2, "disagree": 0}, "on_each_pair's_order": {"agree": 0, "disagree": 0, "too_close_to_tell": 1}}, "LAK against r²SCAN": {"on_each_member's_sign": {"agree": 2, "disagree": 0}, "on_each_pair's_order": {"agree": 0, "disagree": 0, "too_close_to_tell": 1}, "mean_difference": 0.005, "mean_absolute_difference_as_percent_of_the_mean_size": 2.2, "mean_absolute_difference_in_changes_between_members_as_percent_of_their_mean_size": null}, "PBEsol against r²SCAN": {"on_each_member's_sign": {"agree": 2, "disagree": 0}, "on_each_pair's_order": {"agree": 0, "disagree": 0, "too_close_to_tell": 1}, "mean_difference": 0.02, "mean_absolute_difference_as_percent_of_the_mean_size": 8.9, "mean_absolute_difference_in_changes_between_members_as_percent_of_their_mean_size": null}}}, {"quantity": "the change that the defect makes in an atom's Ti 2p binding energy, in eV", "methods_and_checks": ["XPS binding energies by ΔSCF in VASP 6.6.1, with plane waves to 420 eV and PAW potentials, in the meta-GGA r²SCAN, the meta-GGA LAK and the GGA PBEsol, each self-consistent. A binding energy is the total energy with one core electron taken from one atom, less the ground state's, with the atoms held. The valence electrons relax about the hole. The hole is spherical and has no spin, and the other core electrons are frozen, so there are no multiplets, spin–orbit splittings, satellites or widths. The structures were relaxed beforehand in our DFT code's r²SCAN. The runs have the one k-point (¼, ¼, 0), 0.2 eV of Gaussian smearing and no spin. The electron goes to the Fermi level, so the cell stays neutral. The hole's periodic images are removed by this study's own model of a Gaussian charge between grounded plates, with the oxide's calculated optical permittivity. The metal's electrons screen the hole, partly on its own atom, whose gain is counted in the bands within about 1 eV of the Fermi level. Holes are made only in the metal and within about 5.5 Å of it, since in so small a cell a further one and its images can pull the oxide's conduction band down to the Fermi level. The defect has the lowest form that a search found near its site, from starts that were built by rule or proposed by learned potentials. It's named as it was built, and its bonds show what it became. Only a few of the added and near atoms have a hole. Most near ones were picked for a bond to an added atom or for the largest change of their potential in our DFT code, so they aren't typical. The Fermi level sets its charge. Its own images are removed by that model too, with the static permittivity and a charge that is fitted to the far atoms' levels. Each binding energy is calculated as a difference from the same line in a gas, and put on an absolute scale by the measured Ti 2p₃/₂ at 465.4 eV in TiCl₄ (as given in Kahk, Faraday Discuss., 236, 364, 2022). A shift uses no measured value. Against measurements, this study's HSE06 values (r²SCAN's at metals) were off on average by 0.32 eV (28.4%) in 55 shifts of atoms at interfaces or defects (with the right sign in 50 of the 51 of 0.3 eV or more), 0.33 eV (12.1%) in 16 shifts between layers (with the right sign in 16 of the 16 of 0.3 eV or more) and 0.42 eV (42% of a typical shift of 1 eV) in 38 lines counted from another element's or from a metal's Fermi level. Our marks are 25% with nine right signs in ten for each of the first two groups, and 0.5 eV for the third. By those, the first misses. Without GeO₂'s values, whose miss led us to change Ge's PAW file, the first group was 0.29 eV (26.6%) off, and the first misses. 49 more measured values have no calculated one. A measured peak's assignment to a bonding is itself often inferred, and some were measured on another shell, as Ga's and Ge's 3d. As a test of the frozen core, HSE06's shifts between gas molecules were set against all-electron ΔSCF in PySCF: Ti 2p was, in one shift, 0.29 eV (7%) too large. Each value is one atom's, in one small model, and atoms of one bonding differ by a few tenths of an eV in a glass. The core is frozen but for the hole."], "members": [{"member": "F in place of O (built at O355), 1.4 Å outside the electrode's outer plane at interface 2: Ti20, 4.1 Å from the defect's centre, with bonds to three N and one O", "note": "With the defect, F357 lies 2.9 Å from the site of O355, on which it was put.", "r²SCAN": -0.18, "LAK": -0.16, "PBEsol": -0.2}, {"member": "N in place of O (built at O355), 1.4 Å outside the electrode's outer plane at interface 2: Ti1, bonded to the added N, with bonds to four N and one O", "r²SCAN": 0.0, "LAK": 0.01, "PBEsol": -0.02}], "agreement": {"margin": 0.1, "all methods": {"on_each_member's_sign": {"agree": 1, "disagree": 0, "too_close_to_tell": 1}, "on_each_pair's_order": {"agree": 1, "disagree": 0}}, "LAK against r²SCAN": {"on_each_member's_sign": {"agree": 1, "disagree": 0, "too_close_to_tell": 1}, "on_each_pair's_order": {"agree": 1, "disagree": 0}, "mean_difference": 0.015, "mean_absolute_difference_as_percent_of_the_mean_size": null, "mean_absolute_difference_in_changes_between_members_as_percent_of_their_mean_size": 5.6}, "PBEsol against r²SCAN": {"on_each_member's_sign": {"agree": 1, "disagree": 0, "too_close_to_tell": 1}, "on_each_pair's_order": {"agree": 1, "disagree": 0}, "mean_difference": -0.02, "mean_absolute_difference_as_percent_of_the_mean_size": null, "mean_absolute_difference_in_changes_between_members_as_percent_of_their_mean_size": 0.0}}}]}